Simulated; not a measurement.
{"formula": "Na2UO3(TeO3)", "space_group": "R3", "property": "relaxed structure and formation energy", "method": {"name": "r²SCAN", "program": "dft", "known_error": "On compounds of Pa to Cm in our tests, with or without rVV10, it missed over 50 measured formation enthalpies by 0.07 to 0.08 eV per atom and 147 volumes by 2.2% on average. Its competing phases and elements may have used any of our builds. Put on one zero, their energies agreed within 0.13 meV per atom in nine of ten, but about one magnetic run in fifty ended in another state."}, "notes": ["A learned potential took the relaxation's first steps, and DFT finished it. No distortion of lower symmetry was looked for, except any that an order of spins or orbitals brings, so the crystal may be unstable against one.", "The values with spin–orbit coupling rest on a further run, with no atom moved. All the others leave it out. With Pa to Cm we haven't tested the coupling's effect on the formation energy against measurement, and it can differ much between functionals and between programs.", "The hull is built from a list of measured and predicted phases of these elements, in the same method. Most of those were relaxed by a learned potential and then loosely by DFT, which in a few left the potential's cell as it was.", "In our tests the cohesive energies of Th to Cm missed by up to 1 eV per atom.", "A label such as Na1 counts that element's sites, in the structure's order.", "The formation energy is relative to bcc Na, α-U, trigonal Te and O₂ molecules.", "Our list of phases has no other structure of this formula, so none was compared.", "Uranium has no stable isotope, so this crystal is radioactive.", "Where empty 5f levels set the gap, that in r²SCAN can be far narrower than a hybrid functional's, and we haven't tested it against measurement.", "With spin–orbit coupling a gap in r²SCAN is usually too narrow, so it needn't be nearer the real one than the gap without."], "structure": {"cell": {"a": 5.808, "c": 14.416}, "sites": [["Na", "3a", 0, 0, 0], ["Na", "3a", 0, 0, 0.4914], ["U", "3a", 0, 0, 0.226], ["Te", "3a", 0, 0, 0.7182], ["O", "9b", 0.0848, 0.3551, 0.3083], ["O", "9b", 0.0806, 0.7082, 0.8099]], "relaxed_in": "r²SCAN", "before_relaxation": {"source": "a calculated one from the Alexandria database", "space_group": "R3", "cell": {"a": 5.817, "c": 14.566}, "sites": [["Na", "3a", 0, 0, 0], ["Na", "3a", 0, 0, 0.4937], ["U", "3a", 0, 0, 0.2319], ["Te", "3a", 0, 0, 0.7286], ["O", "9b", 0.082, 0.3406, 0.3134], ["O", "9b", 0.0841, 0.7289, 0.815]]}}, "values": {"formation_energy_eV_per_atom": -2.21, "energy_above_hull_meV_per_atom": 106, "cohesive_energy_eV_per_atom": 4.9, "band_gap_eV": 1.15, "gap_is_direct": true, "least_direct_gap_eV": 1.15, "density_g_per_cm3": 6.0, "volume_Å3_per_atom": 14.04, "magnetic_order": "none", "formation_energy_with_spin_orbit_eV_per_atom": -2.226, "band_gap_with_spin_orbit_eV": 1.03, "least_direct_gap_with_spin_orbit_eV": 1.05, "dimensions_of_bonding": 3, "is_polar": true, "nearest_neighbours_Å": {"Te–O": 1.99, "U–O": 2.0, "Na–O": 2.31}, "neighbours": {"Na1": "6 O (3 at 2.40 and 3 at 2.61 Å)", "Na2": "6 O (3 at 2.31 and 3 at 2.73 Å) [3 more O at 3.23 Å]", "U": "6 O (3 at 2.00 and 3 at 2.21 Å) [UO₆ octahedron, uneven bonds, angles 86 to 94°]", "Te": "6 O (3 at 1.99 and 3 at 2.37 Å)", "O1": "1 Te at 1.99 Å, 1 U at 2.21 Å and 2 Na at 2.40 and 2.73 Å", "O2": "1 U at 2.00 Å, 2 Na at 2.31 and 2.61 Å and 1 Te at 2.37 Å"}, "shortest_distances_of_other_pairs_Å": {"Na–U": 3.26}, "lowest_mixture_of_other_formulas": [{"formula": "Na2U2O7", "space_group": "C2/m", "share_of_atoms": 0.55, "formation_energy_eV_per_atom": -3.025, "structure_is_from": "the Materials Project"}, {"formula": "Na2Te2O5", "space_group": "C2/c", "share_of_atoms": 0.45, "formation_energy_eV_per_atom": -1.449, "structure_is_from": "the Materials Project"}], "energy_above_that_mixture_meV_per_atom": 106}, "notes_on_the_results": {"notes": ["Through its 6 O, Na1 shares a face with 1 U, edges with 3 Te, and corners with 6 Na (Na–O–Na 110 to 111°) and 3 U. Through its 6 O, Na2 shares a face with 1 Te, edges with 3 U, and corners with 6 Na (Na–O–Na 110 to 111°) and 3 Te. Through its 6 O, U shares a face with 1 Na, edges with 3 Na, and corners with 3 Na and 6 Te. Through its 6 O, Te shares a face with 1 Na, edges with 3 Na, and corners with 3 Na and 6 U.", "No moments survive from a start with parallel spins.", "The band gap is direct, at Γ."]}, "run_times": {"relaxation_and_ground_state": ["The learned potential PET-OMat, first guess at the structure, which DFT may not use (10 atoms): 12 s on 4 vCPUs (AMD EPYC).", "r²SCAN single point, 3 runs (10 atoms): from 14 s (50 k-points) to 29 s (320 k-points) on 4 vCPUs (Intel Xeon), summing to 59 s.", "r²SCAN relaxation (10 atoms, 4×4×4 k-mesh, 11 steps): 74 s on 4 vCPUs (Intel Xeon).", "r²SCAN single point with band energies, 2 runs (10 atoms, 4×4×4 k-mesh): 18 s (bands at 25 k-points) and 28 s (bands at 80 k-points) on 4 vCPUs (Intel Xeon).", "r²SCAN+SOC single point with band energies (10 atoms, 50 k-points, bands at 7 k-points): 31 s on 4 vCPUs (Intel Xeon).", "r²SCAN+SOC single point with band energies (10 atoms, 50 k-points, with a search for the band edges over many further k-points): 15 s on 16 vCPUs (Intel Xeon).", "Together these used 19 vCPU-minutes."]}}